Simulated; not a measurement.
{"material": "Fm-3m LaMg₃(110) on P4₂/mnm IrO₂(100)", "family": "joints between two conductors", "design": {"substrate": "IrO2", "film": "LaMg3", "fit": 1}, "method": "One abrupt interface between two stoichiometric slabs in vacuum, at 0 K, with the film strained to the substrate. Indices are on the axes of each space group's standard setting. Each crystal was relaxed beforehand in r²SCAN+rVV10 in VASP. The learned potential PET-MAD ranked its faces and endings, and with D3 chose the arrangement, and but for magnetic metals and some other magnets set the film's thinning and inner displacements and each slab's far face, which DFT holds as they are. r²SCAN+rVV10 in our DFT code (PAW, 480 eV, dipole correction) relaxed up to 6 Å on each side of the interface, and the same atoms of each slab alone, for up to three pairs of endings. The values are those of the pair with the highest work of separation less the cost of its two cuts, which is the potential's less what the bare slabs gain in DFT.", "check_against_measurements": {"summary": "The works were compared with published values for 30 pairs. The 6 pairs of solid elements, whose values rest on estimated surface energies, were 0.27 J/m² off (root mean square), but the 24 of a metal on a carbide, nitride or boride, mostly measured as liquid drops and then raised by 28% (the median by which the solid metals' calculated surface energies exceed their liquids' measured surface tensions), were 1.3 J/m² too high on average, and their differences hardly beat predicting none (1.15 against 1.26 J/m²). The work functions of 41 faces, nearly all of elements, were 0.31 eV off, and 0.11 eV too low on average. Works between other compounds, and the distance, are unchecked. About a fifth of the library was added after this comparison: most of its magnets, ordered alloys and semimetals, every crystal of over 24 atoms, and those with Pr, Nd or a noble gas.", "properties": {"work of separation": {"bar": "missed, with an error in a change of 1.18 J/m², against a bar of 0.45 and 1.44 for predicting no change", "least_change_taken_as_resolved": "1.45 J/m²"}, "contact potential": {"bar": "missed, with an error in a change of 0.41 eV, against a bar of 0.30 and 0.82 for predicting no change", "least_change_taken_as_resolved": "0.45 eV"}}}, "warnings": ["Nothing tests how far the two crystals would react in time, or whether this interface could be grown. Other faces, endings or oxygen contents can give very different values."], "caution": "Some of these results are doubtful; see the notes after them.", "substrate": {"formula": "IrO2", "space_group": "P4_2/mnm", "lattice_lengths_A": [4.47, 4.47, 3.159], "face": "(100)", "cells_in_the_ending": 1, "outer_planes_before_relaxing": "O, Ir at 0.9 Å, O at 1.7 Å, O at 2.2 Å", "on_the_relaxed_bare_face": "each element's outermost atom lies at a depth of 0.0 Å for O and 0.9 Å for Ir", "bare_work_function_eV": 6.18}, "film": {"formula": "LaMg3", "space_group": "Fm-3m", "lattice_lengths_A": [7.47, 7.47, 7.47], "face": "(110)", "cells_in_the_ending": 1, "outer_planes_before_relaxing": "LaMg₃, LaMg₃ at 2.6 Å", "on_the_relaxed_bare_face": "each element's outermost atom lies at a depth of 0.0 Å for Mg and 0.2 Å for La", "note": "The lattice lengths are the unstrained crystal's, and the bare levels the strained film's.", "bare_work_function_eV": 3.53}, "fit": "1 cell of LaMg₃(110) on 3 of IrO₂(100), with [1-10] along [01-1], in 42.4 Å² and 74 atoms; the film is strained by +3.6% and +3.6% in the plane and −2.2% along its normal", "values": {"work_of_separation_J_per_m2": 4.65, "shortest_distance_across_A": 1.95, "contact_potential_eV": -2.65}, "standard_errors": {}, "definitions": {"work_of_separation_J_per_m2": "The energy to part the interface into two relaxed slabs, with the film still strained.", "shortest_distance_across_A": "The shortest distance between an atom of the substrate and one of the film.", "contact_potential_eV": "The film's work function less the substrate's, on the bare faces that join."}, "search": ["the learned potential PET-MAD, with D3's dispersion, relaxed 32 placings, and has a work of separation of 4.49 J/m² for this one", "IrO₂ ends, before relaxing and in one cell of its face, in O, Ir at 0.9 Å, O at 1.7 Å, O at 2.2 Å", "LaMg₃ ends, before relaxing and in one cell of its face, in LaMg₃, LaMg₃ at 2.6 Å"], "other_endings": [], "bonding": "shortest distance across 1.95 Å (Mg–O, the film's atom first); contacts within 1.17 times their covalent radii and 0.7 Å of both atoms' shortest: Mg–O 21.2 per nm² at 1.95–2.33 Å, La–O 4.7 per nm² at 2.37–2.41 Å, Mg–Ir 11.8 per nm² at 2.48–2.64 Å, La–Ir 4.7 per nm² at 2.66–2.87 Å", "structure": {"cell_A": [[3.159, 4.47, 0.0], [-6.318, 4.47, 0.0], [0.0, 0.0, 38.4]], "symbols": "O Ir O O Ir O O Ir O O Ir O O Ir O O Ir O O Ir O O Ir O O Ir O O Ir O O Ir O O Ir O O Ir O O Ir O O Ir O O Ir O O Ir O O Ir O La Mg Mg Mg La Mg Mg Mg La Mg Mg Mg La Mg Mg Mg La Mg Mg Mg", "substrate_atoms": 54, "positions_from_the_learned_potential_A": [[-3.16, 6.13, 6.62], [-1.58, 6.67, 7.62], [-3.16, 7.59, 8.47], [-1.58, 5.36, 9.02], [-3.16, 4.48, 9.86], [-4.74, 3.61, 10.73], [-3.16, 5.85, 11.25], [-1.58, 6.71, 12.12], [-3.16, 7.56, 12.97], [-1.58, 5.32, 13.5], [-3.16, 4.46, 14.36], [-4.74, 3.57, 15.17], [-3.17, 5.81, 15.78], [-1.58, 6.73, 16.58], [-3.14, 7.6, 17.42], [-1.51, 5.6, 18.25], [-3.15, 4.96, 19.19], [-4.58, 3.75, 20.19], [-0.0, 1.66, 6.62], [-4.74, 6.67, 7.62], [-0.0, 3.12, 8.47], [-4.74, 5.36, 9.02], [0.0, 0.01, 9.86], [1.58, 3.61, 10.73], [-0.0, 1.38, 11.25], [1.58, 2.24, 12.12], [0.0, 3.09, 12.97], [-4.74, 5.32, 13.5], [-3.16, 8.93, 14.36], [1.58, 3.57, 15.19], [0.01, 1.33, 15.79], [1.58, 2.27, 16.63], [-0.01, 3.15, 17.41], [-4.73, 5.61, 18.22], [0.04, 0.25, 19.1], [1.64, 3.73, 20.15], [-0.0, 6.13, 6.62], [-1.58, 2.2, 7.62], [-3.16, 3.12, 8.47], [1.58, 5.36, 9.02], [0.0, 4.48, 9.86], [-1.58, 3.61, 10.73], [-0.0, 5.85, 11.25], [-1.58, 2.24, 12.12], [-3.16, 3.09, 12.97], [1.58, 5.32, 13.5], [0.0, 4.46, 14.36], [-1.58, 3.57, 15.19], [0.0, 5.81, 15.77], [-1.58, 2.24, 16.61], [-3.16, 3.16, 17.41], [1.53, 5.53, 18.28], [-0.0, 4.46, 19.11], [-1.76, 3.69, 20.09], [0.04, 2.0, 31.57], [-3.11, 4.24, 31.49], [-3.11, 7.59, 31.78], [0.04, 5.36, 31.78], [-1.53, 6.47, 29.17], [1.63, 4.23, 29.14], [-1.58, 3.16, 29.06], [-4.64, 5.32, 29.07], [0.05, 2.0, 26.56], [-3.11, 4.24, 26.56], [-3.16, 7.63, 26.56], [0.1, 5.32, 26.56], [-1.56, 6.48, 24.05], [1.66, 4.23, 24.08], [-1.54, 3.08, 24.02], [-4.73, 5.43, 23.93], [-0.08, 2.19, 20.84], [-3.11, 4.25, 21.63], [-3.03, 7.14, 20.66], [-3.29, 2.45, 19.21]], "relaxed_positions_A": [[-3.16, 6.13, 6.62], [-1.58, 6.67, 7.62], [-3.16, 7.59, 8.47], [-1.58, 5.36, 9.02], [-3.16, 4.48, 9.86], [-4.74, 3.61, 10.73], [-3.16, 5.85, 11.25], [-1.58, 6.71, 12.12], [-3.16, 7.56, 12.97], [-1.58, 5.32, 13.5], [-3.16, 4.47, 14.36], [-4.75, 3.59, 15.16], [-3.17, 5.82, 15.77], [-1.58, 6.73, 16.56], [-3.14, 7.61, 17.41], [-1.49, 5.6, 18.21], [-3.14, 4.96, 19.13], [-4.59, 3.72, 20.1], [-0.0, 1.66, 6.62], [-4.74, 6.67, 7.62], [-0.0, 3.12, 8.47], [-4.74, 5.36, 9.02], [0.0, 0.01, 9.86], [1.58, 3.61, 10.73], [-0.0, 1.38, 11.25], [1.58, 2.24, 12.12], [0.0, 3.09, 12.97], [-4.74, 5.32, 13.5], [-3.16, 8.94, 14.36], [1.58, 3.59, 15.19], [0.01, 1.34, 15.79], [1.59, 2.27, 16.61], [-0.01, 3.16, 17.39], [-4.73, 5.63, 18.19], [0.04, 0.26, 19.06], [1.66, 3.68, 20.04], [-0.0, 6.13, 6.62], [-1.58, 2.2, 7.62], [-3.16, 3.12, 8.47], [1.58, 5.36, 9.02], [0.0, 4.48, 9.86], [-1.58, 3.61, 10.73], [-0.0, 5.85, 11.25], [-1.58, 2.24, 12.12], [-3.16, 3.09, 12.97], [1.58, 5.32, 13.5], [0.0, 4.47, 14.36], [-1.58, 3.58, 15.19], [0.01, 5.82, 15.76], [-1.58, 2.24, 16.6], [-3.16, 3.21, 17.39], [1.53, 5.54, 18.26], [0.02, 4.42, 19.05], [-1.76, 3.6, 20.0], [0.09, 1.89, 31.57], [-3.07, 4.13, 31.49], [-3.07, 7.48, 31.78], [0.08, 5.25, 31.78], [-1.49, 6.37, 29.17], [1.67, 4.13, 29.14], [-1.53, 3.05, 29.06], [-4.6, 5.21, 29.07], [0.1, 1.9, 26.56], [-3.06, 4.13, 26.56], [-3.11, 7.52, 26.56], [0.15, 5.21, 26.56], [-1.5, 6.37, 23.98], [1.73, 4.11, 23.97], [-1.48, 2.97, 23.99], [-4.7, 5.34, 23.9], [-0.06, 2.21, 20.87], [-3.12, 4.15, 21.54], [-3.03, 7.11, 20.65], [-3.31, 2.42, 19.16]], "largest_force_eV_per_A": 0.032}, "notes_on_the_results": {"warnings": ["The joined cell has rearranged, moving an atom of Mg in LaMg₃ by 2.8 Å, and another search could end elsewhere.", "The crystals have begun to react or mix, and the values include that. These atoms have lost at least half of their shortest bonds to their own crystal, and are bonded to the other: 1 Mg of LaMg₃ (from La to O)."]}, "run_times": ["structure search with the learned potential PET-MAD and D3 (74 atoms): 153 s on 16 vCPUs (Intel Xeon).", "r²SCAN+rVV10 relaxation of a slab in our DFT code, 3 runs (20 to 74 atoms): 23 to 126 s each on 16 vCPUs (AMD EPYC, Intel Xeon).", "r²SCAN+rVV10 single point of a slab in our DFT code, 3 runs (20 to 74 atoms): 18 to 71 s each on 16 vCPUs (AMD EPYC, Intel Xeon)."]}